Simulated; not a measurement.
{"formula": "LaIr2Zn4", "space_group": "P4_2/mnm", "property": "plasma frequency and Fermi velocity", "method": {"name": "r²SCAN", "program": "The DFT code and BoltzTraP2 26.3.1", "known_error": "In our tests on 28 metals, its plasma frequencies missed the measured ones by 13% in the median and were mostly too high, most of all in the magnets Fe and FeSn, at 1.7 and 2.6 times the measured."}, "notes": ["BoltzTraP2 interpolated the bands from 567 irreducible k-points. The sums over the Fermi surface are at 300 K, without spin–orbit coupling. The plasma frequency is Drude's, unscreened. All electrons are taken to have one mean free path λ, which isn't calculated. Correlations that make electrons heavier are left out."], "values": {"plasma_frequency_eV": 4.52, "rms_fermi_velocity_1e5_m_per_s": 6.34, "resistivity_times_mean_free_path_1e-16_ohm_m2": 16.4, "lowest_plasma_frequency_eV": 4.11, "highest_plasma_frequency_eV": 5.25, "resistivity_times_mean_free_path_along_best_axis_1e-16_ohm_m2": 12.3, "resistivity_times_mean_free_path_along_worst_axis_1e-16_ohm_m2": 19.6}, "structure": {"cell": {"a": 7.722, "c": 4.035}, "sites": [["La", "2a", 0, 0, 0], ["Ir", "4f", 0.2891, 0.2891, 0], ["Zn", "8i", 0.1493, 0.5917, 0]], "relaxed_in": "r²SCAN", "starting_structure": "a calculated one from the Alexandria database"}, "ground_state": {"method": "r²SCAN", "program": "dft", "energy_above_hull_meV_per_atom": 31, "magnetic_order": "none"}, "notes_on_the_results": {"notes": ["The plasma frequency is 4.11 eV in the ab plane and 5.25 along c, with a root mean square of 4.52. On their own k-mesh, these sums have 0.33 states per eV and atom at the Fermi level.", "The resistivity times λ is 19.6 × 10⁻¹⁶ Ω m² in the ab plane and 12.3 along c, with a harmonic mean of 16.4."]}, "run_times": {"this_property": ["r²SCAN single point with band energies (14 atoms, 180 k-points, bands at 42 k-points): 22 s on 4 vCPUs (AMD EPYC).", "r²SCAN single point with band energies, 6 runs (14 atoms, 180 k-points): from 13 s (bands at 96 k-points) to 29 s (bands at 567 k-points) on 16 vCPUs (AMD EPYC), summing to 2.3 min.", "BoltzTraP2, band interpolation and Boltzmann transport, 4 runs (14 atoms): from 5 s (8 bands, 42 irreducible k-points) to 8 s (8 bands, 236 irreducible k-points) on 4 vCPUs (AMD EPYC), summing to 26 s.", "Together these used 40 vCPU-minutes."]}}